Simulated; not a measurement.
{"formula": "PbCo(SeO4)2", "space_group": "C2/m", "property": "orbital make-up of the electronic states", "method": {"name": "r²SCAN+U (U = 2.3 eV on Co), with Löwdin's projections of the states", "program": "our DFT code", "known_error": "In our tests on eleven compounds of Cr to Ni, VASP's U, which acts on other orbitals than our DFT code's, gave the d states 1 to 9 points more of the valence edge, in one made the lowest empty state another band's, and moved the d states' centre up by up to 0.4 eV and the anion's p down by up to 0.6 in the five where those were compared, while another choice of orbitals often changes a share by 10 to 60% of itself."}, "notes": ["Our DFT code projects the states on free atoms' orbitals, made orthogonal by Löwdin's method, and our own script averages over energy, so counts and shares are approximate.", "A shell's centre is the mean energy of the middle 80% of its filled states, over all its element's atoms, and its marks are the means around their 10% and 90% points. Its count includes its share of the bonds, so a formally empty shell has one too.", "What a shell has below the lowest energy that is counted, as in the 2s bands of N, O and F, is left out, so its count can be short.", "Energies are from the valence-band top, and states are counted down to −12 eV, or −17 for Pb 6s. A shell may have gaps between its marks, so its centre is a mean and needn't be a level. Weight in a distant band can pull a mark far out, and the centre too.", "The U lowers the filled states of the shell that it acts on and raises the empty ones, so these figures depend on its size.", "The shares of the highest filled and the lowest empty state are means over any states that are degenerate with them. Those within 0.3 eV can differ, since a flatter band nearby can outweigh that state.", "The rest of the states lies in shells that aren't named, such as most elements' outer s, or in no orbital, as between the atoms. At the lowest empty state it is so large that the named shells are a poor description. Most metals' empty p shells aren't projected on, so their neighbours' counts and shares take in part of that weight.", "These states are calculated without spin–orbit coupling, which would split Pb 6p and Se 4p.", "The remaining notes are on the crystal's structure and ground state.", "In our tests on oxides, the gap in r²SCAN with a U missed measured ones by 0.5 eV on average, and was about as often too wide as too narrow.", "With spin–orbit coupling a gap in r²SCAN+U is usually too narrow, so it needn't be nearer the real one than the gap without.", "r²SCAN+U can choose the wrong magnetic order, or give one to a crystal that really has none."], "caution": "The crystal's structure or ground state is in some doubt; see the notes after the results.", "structure": {"cell": {"a": 8.265, "b": 5.528, "c": 7.57, "beta": 94.33}, "sites": [["Pb", "2a", 0, 0, 0], ["Co", "2c", 0, 0, 0.5], ["Se", "4i", 0.3719, 0, 0.7163], ["O", "4i", 0.243, 0, 0.5424], ["O", "4i", 0.2975, 0, 0.9118], ["O", "8j", 0.0122, 0.2546, 0.2898]], "relaxed_in": "r²SCAN+U (U = 2.3 eV on Co)", "starting_structure": "a calculated one from the Alexandria database"}, "values": {"filled_shells": {"Pb 6s": {"electrons_per_atom": 1.9, "centre_eV": -5.52, "lower_mark_eV": -7.7, "upper_mark_eV": -1.0}, "Pb 6p": {"electrons_per_atom": 0.8, "centre_eV": -3.96, "lower_mark_eV": -7.9, "upper_mark_eV": -2.0}, "Co 3d": {"electrons_per_atom": 7.2, "centre_eV": -2.24, "lower_mark_eV": -5.0, "upper_mark_eV": -0.2}, "Se 4p": {"electrons_per_atom": 1.4, "centre_eV": -6.19, "lower_mark_eV": -7.0, "upper_mark_eV": -3.7}, "O 2p": {"electrons_per_atom": 4.9, "centre_eV": -3.15, "lower_mark_eV": -7.0, "upper_mark_eV": -1.1}}, "shares_within_0.3_eV_of_the_valence_band_top_percent": {"Co 3d": 72, "O 2p": 24, "Pb 6s": 2, "the rest": 2}, "shares_within_0.3_eV_of_the_conduction_band_bottom_percent": {"Co 3d": 66, "O 2p": 11, "Pb 6p": 8, "Se 4p": 1, "the rest": 13}, "shares_of_the_highest_filled_state_percent": {"Co 3d": 62, "O 2p": 32, "Pb 6s": 4, "the rest": 1}, "shares_of_the_lowest_empty_state_percent": {"O 2p": 24, "Pb 6p": 23, "Se 4p": 3, "Co 3d": 2, "the rest": 48}}, "ground_state": {"method": "r²SCAN+U", "program": "our DFT code", "energy_above_hull_meV_per_atom": 16, "magnetic_order": "antiferromagnetic"}, "notes_on_the_results": {"notes": ["The remaining notes are on the crystal's structure and ground state.", "The electrons with a U may settle in several states, and this is the lowest that a search found in this cell."]}, "run_times": {"this_property": ["Our DFT code, r²SCAN+U single point with density of states (24 atoms, 96 k-points, 672-point k-mesh for the density of states, spin-polarised): 82 s on 16 vCPUs (AMD EPYC)."]}}